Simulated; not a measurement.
{"material": "amorphous SiO₂/largely crystalline HfO₂ with an oxide layer of 75% Lu and 25% Dy", "family": "dipole layers between amorphous silica and largely crystalline hafnia", "design": {"dopant": "Dy", "codopant": "Lu", "share": 75}, "added_cations_1e14_per_cm2": {"Dy": 1.81, "Lu": 5.44}, "method": "Learned potentials made this structure. NEP89 quenched the two films, and PET-MAD relaxed them, and then, with every mass set to 25 u, melted the middle of the stack at 5000 K, held it at 3200 K for 4.5 ps, cooled it to 1400 K in 9 ps and then to 100 K, and relaxed it. r²SCAN in our DFT code at 500 eV (PAW, Γ point, dipole correction) then relaxed it for up to 12 steps, towards 0.12 eV/Å. Atoms tagged 0 stayed where the potentials put them, and those tagged 2 moved as one body. The undoped stacks' and crystalline oxides' values were calculated beforehand in our DFT code, with the same PAW files. A threshold shift is the vacuum step of a blank, which is the same stack with a layer of HfO₂, less this stack's. The learned potential is poor for open 4f shells, so it melted Y in place of Dy, and only the DFT relaxation tells the two apart. There Dy is trivalent, with its 4f electrons held in the core, so their levels are left out of the gap.", "check_against_measurements": "This method missed its check: for six elements, differences between mean shifts were 0.32 V off, where 0.25 was allowed and predicting no change gives 0.44. That supports a large change's direction, and not its size. The other quantities are unchecked. Measured with Dy alone, in other stacks: about −0.25 V from a 1 nm cap, of which an unknown share reached the interface (Van Elshocht et al., Journal of Vacuum Science and Technology B 27, 209, 2009). No measured shift was compared for Lu.", "limits": "There is no silicon channel, gate metal or fixed charge, and the layer was put at the interface by hand. The potentials have no explicit long-range electrostatics. PET-MAD's energies favour large dipoles more than r²SCAN's do, so it probably exaggerates differences between layers. The slab's free faces can set its gap. The melt's height is fixed by an assumed volume for each oxide, which the added thickness mostly repeats.", "note": "This is one small glass. Its step scatters from glass to glass by 0.6 to 1.2 V, depending on the layer, so only the mean of many is a prediction. A state's shares are as our DFT code divides it among the atoms, and another division would give other shares.", "caution": "Some of these results are doubtful; see the notes after them.", "zero_of_the_shifts": "The blank only adds HfO₂ to HfO₂, which should shift nothing, yet its vacuum step lies 0.26 ± 0.05 V from that of the stack with no layer, for an unknown cause. So the zero of these shifts is unsure by about that much, and those from the blank were mostly more negative than the measured ones.", "threshold_shift_of_all_cells_V": {"mean": -0.384, "standard_error": 0.072, "cells": 127, "mean_from_the_stack_with_no_layer": -0.117}, "r2SCAN": {"vacuum_step_hafnia_less_silica_eV": -1.942, "slab_gap_eV": 3.628, "highest_filled_state_shares": {"Si": 0.03, "O": 0.95, "Hf": 0.0, "Lu": 0.01, "Dy": 0.01}, "lowest_empty_state_shares": {"Si": 0.0, "O": 0.41, "Hf": 0.59, "Lu": 0.0, "Dy": 0.0}, "threshold_shift_V": 1.321, "largest_force_left_eV_per_angstrom": 0.038, "dopants": {"Dy": {"effective_coordination_number": 5.12, "oxygen_bond_angstrom": 2.253, "share_of_its_oxygens_on_Si": 0.7, "share_of_its_oxygens_on_Hf": 0.4}, "Lu": {"effective_coordination_number": 5.14, "oxygen_bond_angstrom": 2.217, "share_of_its_oxygens_on_Si": 0.56, "share_of_its_oxygens_on_Hf": 0.63}}, "Si_O_Si_bridges": 38, "oxygens_on_one_Si": 21, "O_O_bonds": 0}, "structure_from_the_learned_potentials": {"cell_angstrom": [10.5, 10.5, 29.0], "elements": "Si O O Si Si O O O O Si O O O Si O Si O Si O O O O Si O Si Si Si Si O O Si O O O Si Si Si Si O O O O Si O O O Si O O O O O O O O Si O O O O O O O O O Si O Si O Si O Si O O O Hf O O Hf O Hf Hf Hf O O Hf Hf O Hf O O O Hf O Hf O O O O O Hf Hf O O Hf O Hf O O O O O O Hf Hf O O Hf O O O O O Hf O Hf O O O Hf O Hf O O O Hf Hf O O Hf O O O O O O Lu O O O Dy Lu O O Lu Dy Lu O O O O Lu Lu O", "tags": "01111010111010101101110001110011001101001000010100111111110111100010000121221121212121122221121111212221221111211112212212112222221221121211212111111111111111111111", "positions_angstrom": [[6.169, 8.598, 8.548], [7.105, 3.877, 13.127], [9.9, 3.119, 9.887], [8.167, 0.254, 11.411], [8.539, 4.059, 16.417], [3.147, 6.063, 6.789], [9.258, 5.174, 11.396], [7.966, 6.501, 6.045], [5.512, 7.986, 9.91], [9.676, 6.69, 11.758], [8.954, 9.941, 12.542], [3.481, 0.656, 8.208], [9.213, 5.18, 17.431], [1.668, 5.991, 7.479], [6.548, 7.374, 12.354], [1.436, 3.488, 6.18], [2.255, 8.689, 13.252], [2.373, 1.612, 13.684], [7.749, 8.847, 8.739], [7.456, 1.578, 12.021], [4.869, 1.381, 10.238], [2.563, 8.503, 10.59], [9.06, 3.06, 6.525], [9.16, 4.525, 7.17], [2.323, 1.757, 8.396], [8.082, 2.612, 13.091], [5.749, 4.404, 15.823], [1.287, 7.738, 9.974], [2.502, 4.258, 5.167], [5.231, 5.897, 5.389], [9.049, 8.059, 9.286], [6.162, 0.994, 19.3], [0.892, 1.212, 8.918], [1.892, 6.64, 8.959], [5.935, 8.528, 11.389], [9.17, 5.109, 19.136], [6.396, 6.218, 6.533], [3.128, 8.078, 12.058], [6.425, 4.864, 7.47], [9.197, 1.808, 7.559], [8.293, 1.89, 14.594], [5.918, 7.503, 7.388], [6.14, 3.351, 6.893], [2.119, 2.193, 6.844], [5.834, 2.175, 7.962], [2.835, 2.762, 9.589], [3.899, 4.96, 5.816], [4.549, 8.962, 12.199], [10.445, 3.09, 5.585], [4.702, 3.563, 6.144], [0.709, 6.937, 11.263], [2.796, 1.62, 12.097], [0.091, 8.652, 9.324], [9.585, 2.889, 12.564], [4.808, 5.16, 14.709], [3.729, 2.398, 10.936], [4.239, 3.746, 11.713], [8.979, 0.678, 10.015], [7.493, 2.953, 6.01], [3.539, 6.518, 12.353], [8.727, 7.615, 10.804], [6.844, 9.81, 11.108], [0.934, 1.158, 14.274], [9.209, 6.753, 8.377], [0.376, 6.528, 6.558], [5.028, 0.92, 8.627], [7.32, 4.759, 15.646], [9.854, 1.72, 9.041], [5.696, 10.062, 8.127], [9.309, 6.097, 6.928], [1.32, 4.409, 7.54], [10.158, 3.805, 11.355], [7.495, 10.186, 22.016], [1.302, 5.795, 14.927], [2.241, 2.45, 23.781], [5.745, 3.821, 22.306], [2.484, 3.826, 20.202], [0.32, 7.36, 17.629], [3.997, 6.405, 23.409], [2.635, 6.476, 19.537], [2.244, 3.82, 22.308], [6.789, 1.028, 15.726], [9.244, 9.072, 22.308], [7.726, 10.358, 17.062], [5.747, 5.26, 23.832], [5.944, 9.76, 18.234], [4.273, 6.824, 16.273], [7.493, 7.66, 21.824], [0.497, 6.407, 23.409], [0.492, 7.659, 21.824], [9.244, 7.701, 23.782], [4.706, 8.008, 17.841], [0.696, 7.158, 19.642], [5.746, 0.01, 23.831], [0.766, 2.956, 19.489], [5.453, 3.482, 20.15], [0.176, 10.373, 17.338], [9.202, 6.501, 19.996], [2.242, 7.7, 23.784], [0.442, 5.083, 18.991], [2.244, 9.071, 22.31], [7.496, 6.406, 23.408], [3.989, 7.659, 21.825], [2.892, 8.074, 15.674], [0.495, 1.157, 23.406], [0.494, 10.184, 22.018], [0.672, 10.441, 19.286], [5.064, 0.297, 16.637], [9.919, 1.396, 19.489], [1.163, 4.142, 11.758], [0.491, 2.408, 21.822], [7.488, 8.097, 18.266], [7.493, 5.008, 19.13], [7.061, 6.927, 19.831], [0.862, 5.026, 16.78], [9.244, 0.01, 23.832], [3.988, 2.408, 21.823], [4.176, 1.605, 19.798], [0.496, 4.936, 22.019], [2.245, 0.009, 23.832], [2.081, 1.318, 19.71], [5.742, 2.451, 23.777], [2.783, 5.267, 17.255], [3.945, 4.776, 19.008], [2.247, 5.258, 23.833], [3.995, 1.157, 23.407], [9.242, 2.451, 23.778], [3.995, 4.935, 22.018], [5.742, 7.701, 23.78], [9.245, 3.822, 22.306], [4.06, 10.147, 19.115], [7.495, 1.158, 23.405], [3.994, 10.184, 22.018], [9.448, 8.592, 15.501], [3.923, 2.749, 18.214], [5.744, 9.072, 22.308], [3.908, 8.062, 19.699], [7.49, 2.411, 21.821], [9.868, 8.932, 19.621], [9.269, 8.825, 17.441], [9.246, 5.26, 23.832], [5.865, 8.723, 20.207], [7.496, 4.937, 22.016], [9.322, 3.744, 20.119], [8.087, 2.716, 17.235], [6.448, 10.225, 14.336], [0.898, 7.878, 14.688], [2.668, 3.073, 14.445], [1.01, 2.957, 17.408], [1.997, 8.869, 20.142], [5.633, 5.269, 12.582], [4.364, 9.34, 14.488], [5.623, 7.747, 15.21], [5.268, 5.05, 17.236], [3.622, 2.049, 16.248], [7.935, 8.565, 13.86], [10.236, 1.674, 15.861], [9.91, 3.82, 15.576], [5.55, 2.784, 15.718], [9.628, 7.131, 13.295], [3.447, 0.722, 14.536], [7.391, 2.717, 19.472], [2.389, 4.816, 13.206], [5.177, 6.241, 19.779]]}, "structure_after_r2SCAN": {"cell_angstrom": [10.5, 10.5, 29.0], "elements": "Si O O Si Si O O O O Si O O O Si O Si O Si O O O O Si O Si Si Si Si O O Si O O O Si Si Si Si O O O O Si O O O Si O O O O O O O O Si O O O O O O O O O Si O Si O Si O Si O O O Hf O O Hf O Hf Hf Hf O O Hf Hf O Hf O O O Hf O Hf O O O O O Hf Hf O O Hf O Hf O O O O O O Hf Hf O O Hf O O O O O Hf O Hf O O O Hf O Hf O O O Hf Hf O O Hf O O O O O O Lu O O O Dy Lu O O Lu Dy Lu O O O O Lu Lu O", "tags": "01111010111010101101110001110011001101001000010100111111110111100010000121221121212121122221121111212221221111211112212212112222221221121211212111111111111111111111", "positions_angstrom": [[6.169, 8.598, 8.548], [7.214, 4.054, 12.847], [9.863, 3.182, 9.748], [8.211, 0.319, 11.37], [8.909, 4.277, 16.083], [3.147, 6.063, 6.789], [9.361, 5.321, 11.202], [7.966, 6.501, 6.045], [5.536, 7.998, 9.916], [9.753, 6.801, 11.707], [8.967, 10.024, 12.523], [3.481, 0.656, 8.208], [9.656, 5.454, 16.985], [1.668, 5.991, 7.479], [6.645, 7.501, 12.275], [1.436, 3.488, 6.18], [2.348, 8.901, 13.082], [2.386, 1.778, 13.55], [7.749, 8.847, 8.739], [7.555, 1.713, 11.867], [4.889, 1.427, 10.22], [2.625, 8.648, 10.425], [9.06, 3.06, 6.525], [9.16, 4.525, 7.17], [2.323, 1.757, 8.396], [8.2, 2.797, 12.864], [6.084, 4.599, 15.51], [1.336, 7.83, 9.898], [2.502, 4.258, 5.167], [5.231, 5.897, 5.389], [9.084, 8.099, 9.234], [6.575, 1.201, 18.969], [0.892, 1.212, 8.918], [1.892, 6.64, 8.959], [6.011, 8.646, 11.336], [9.616, 5.335, 18.707], [6.396, 6.218, 6.533], [3.213, 8.266, 11.896], [6.425, 4.864, 7.47], [9.197, 1.808, 7.559], [8.407, 2.134, 14.375], [5.918, 7.503, 7.388], [6.14, 3.351, 6.893], [2.119, 2.193, 6.844], [5.834, 2.175, 7.962], [2.879, 2.826, 9.495], [3.899, 4.96, 5.816], [4.626, 9.137, 12.089], [10.445, 3.09, 5.585], [4.702, 3.563, 6.144], [0.802, 7.115, 11.268], [2.835, 1.744, 11.985], [0.129, 8.689, 9.207], [9.712, 3.058, 12.384], [5.141, 5.4, 14.433], [3.77, 2.491, 10.836], [4.267, 3.877, 11.565], [9.039, 0.66, 9.984], [7.493, 2.953, 6.01], [3.646, 6.707, 12.136], [8.815, 7.752, 10.782], [6.882, 9.928, 10.997], [0.961, 1.254, 14.047], [9.209, 6.753, 8.377], [0.376, 6.528, 6.558], [5.028, 0.92, 8.627], [7.664, 4.924, 15.317], [9.854, 1.72, 9.041], [5.696, 10.062, 8.127], [9.309, 6.097, 6.928], [1.32, 4.409, 7.54], [10.231, 3.942, 11.136], [7.949, 10.423, 21.656], [1.545, 5.947, 14.612], [2.695, 2.687, 23.421], [6.199, 4.059, 21.946], [2.893, 4.043, 19.865], [0.707, 7.837, 17.447], [4.451, 6.642, 23.049], [3.075, 6.66, 19.095], [2.699, 4.057, 21.948], [6.881, 1.205, 15.367], [9.698, 9.309, 21.949], [8.004, 10.625, 16.652], [6.202, 5.497, 23.472], [6.3, 9.974, 17.899], [4.603, 6.994, 15.963], [7.948, 7.897, 21.464], [0.951, 6.644, 23.049], [0.946, 7.896, 21.464], [9.699, 7.938, 23.422], [5.084, 8.204, 17.509], [1.146, 7.361, 19.314], [6.201, 0.247, 23.472], [1.195, 3.148, 19.155], [5.909, 3.722, 19.816], [0.431, 10.626, 17.161], [9.663, 6.715, 19.585], [2.696, 7.937, 23.424], [0.884, 5.257, 18.506], [2.698, 9.308, 21.95], [7.951, 6.644, 23.048], [4.444, 7.896, 21.465], [3.143, 8.176, 15.446], [0.949, 1.394, 23.046], [0.949, 10.422, 21.658], [0.98, 10.644, 19.099], [5.257, 0.478, 16.378], [10.278, 1.657, 19.25], [1.26, 4.268, 11.408], [0.945, 2.645, 21.462], [7.833, 8.321, 17.922], [7.947, 5.233, 18.727], [7.501, 7.136, 19.494], [1.288, 4.957, 16.343], [9.699, 0.247, 23.472], [4.442, 2.645, 21.463], [4.596, 1.769, 19.498], [0.951, 5.173, 21.659], [2.7, 0.246, 23.473], [2.47, 1.493, 19.398], [6.196, 2.689, 23.418], [3.206, 5.215, 16.838], [4.412, 4.955, 18.687], [2.702, 5.496, 23.474], [4.449, 1.395, 23.047], [9.696, 2.689, 23.418], [4.449, 5.172, 21.659], [6.197, 7.938, 23.42], [9.699, 4.059, 21.946], [4.463, 10.332, 18.842], [7.95, 1.395, 23.045], [4.448, 10.421, 21.659], [9.685, 8.797, 15.304], [4.365, 2.934, 17.96], [6.198, 9.309, 21.948], [4.327, 8.256, 19.354], [7.944, 2.648, 21.462], [10.127, 9.23, 19.58], [9.587, 9.079, 17.204], [9.7, 5.497, 23.472], [6.294, 8.937, 19.861], [7.95, 5.174, 21.656], [9.783, 4.016, 19.758], [8.523, 2.991, 17.004], [6.508, 10.43, 14.007], [1.081, 8.01, 14.516], [2.65, 3.291, 14.232], [1.479, 2.967, 17.052], [2.404, 9.065, 19.793], [5.758, 5.422, 12.271], [4.469, 9.603, 14.334], [5.9, 8.016, 14.946], [5.686, 5.286, 16.938], [3.711, 2.408, 16.046], [7.984, 8.623, 13.84], [10.296, 1.714, 15.666], [10.247, 3.871, 15.256], [5.743, 3.012, 15.431], [9.658, 7.161, 13.258], [3.484, 0.962, 14.452], [7.847, 2.918, 19.143], [2.504, 4.962, 12.824], [5.63, 6.452, 19.464]]}, "notes_on_the_results": {"known_limit": "Where our DFT code holds a lanthanide's 4f shell in the core, it uses pslibrary's PAW files with an added f projector. That projector was set by agreement with VASP, so a repeat in VASP isn't wholly independent. "}, "run_times": ["melt and quench of 2 cells with the learned potential PET-MAD, 64 runs (164 atoms): 2,667 to 5,602 s each on 4 vCPUs (AMD EPYC, Intel Xeon).", "r²SCAN relaxation in our DFT code, 127 runs (164 atoms): 112 to 2,844 s each on 16 vCPUs (AMD EPYC, Intel Xeon).", "HSE06 single point in our DFT code, 4 runs (164 atoms): 563 to 2,771 s each on 16 vCPUs (AMD EPYC, Intel Xeon)."]}